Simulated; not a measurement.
{"formula": "V6CoGa", "space_group": "Pm-3", "property": "electric field gradients and quadrupole couplings", "method": {"name": "r²SCAN", "program": "dft", "known_error": "In our tests on 74 crystals, 83 quadrupole couplings of various elements lay typically 10% from the measured ones, and within 25% four times in five, though small ones can be far off."}, "notes": ["The gradients are for atoms at rest. Vzz is the tensor's principal value of largest size. A coupling is the size of eQVzz/h, for the isotope's tabulated quadrupole moment Q (Stone, IAEA, INDC(NDS)-0833, 2021).", "The remaining notes are on the crystal's structure and ground state.", "r²SCAN puts the magnetic metals Cr, Fe and Co too low in energy beside many of their compounds, so one that has been made can seem unstable, most of all where that element is among its competing phases."], "caution": "Some of these results are doubtful; see the notes after them.", "values": {"sites": {"V": {"Vzz_1e21_V_per_m2": 2.83, "asymmetry": 0.97, "isotope": "51V", "quadrupole_coupling_size_MHz": 3.55, "highest_NQR_line_MHz": 0.684}, "Co": {"Vzz_1e21_V_per_m2": 0.0}, "Ga": {"Vzz_1e21_V_per_m2": 0.0}}}, "structure": {"cell": {"a": 4.681}, "sites": [["V", "6f", 0.2428, 0, 0.5], ["Co", "1a", 0, 0, 0], ["Ga", "1b", 0.5, 0.5, 0.5]], "relaxed_in": "r²SCAN", "starting_structure": "a calculated one from the Open Quantum Materials Database"}, "ground_state": {"method": "r²SCAN", "program": "dft", "energy_above_hull_meV_per_atom": 37, "magnetic_order": "none"}, "notes_on_the_results": {"notes": ["By Löwdin's projections, V's d orbitals hold 4.03 electrons, and dxy + dx²−y² − (dxz + dyz)/2 − dz² is −0.29, with z along the axis of Vzz. These counts move charge from anions to cations, so they compare only between sites with like neighbours, and to about 0.03 electron. A positive imbalance makes Vzz more positive, but uneven p orbitals, which aren't counted, often outweigh it.", "Where the asymmetry is near 1, Vzz's sign and axis say little."]}, "run_times": {"this_property": ["r²SCAN single point with electric field gradients (8 atoms, 4,000 k-points): 14 s on 16 vCPUs (AMD EPYC).", "r²SCAN single point with electric field gradients (8 atoms, 2,000 k-points): 19 s on 4 vCPUs (AMD EPYC).", "r²SCAN single point (8 atoms, 864 k-points): 15 s on 4 vCPUs (AMD EPYC).", "Together these used 6.0 vCPU-minutes."]}}